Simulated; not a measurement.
{"formula": "DyPS4", "space_group": "I4_1/acd", "property": "point defect", "of": {"defect": "Hf on Dy's site", "site": ["Dy", "8a", 0, 0.25, 0.375]}, "method": {"name": "r²SCAN supercell at one k-point, searched from several starting structures in PBEsol, corrected for its size, and set against HSE06's band edges", "program": "VASP 6.6.1, with our DFT code for the band edges and the permittivity, and pydefect 0.10.1 for the correction"}, "notes": ["Charges from +1 to −1 were calculated, in a supercell of 48 atoms whose images lie 10.7 Å apart. There, at one mean-value k-point, away from Γ, VASP relaxed twelve defect structures with PBEsol, and then, with r²SCAN, the best at each charge that the defect held. A relaxation stops, often at its first step in the second functional, once it is predicted to gain under 4 meV more in the first or 8 meV in the second, and that gain is counted. One that runs out of steps may have up to 50 meV left. The size correction (after Kumagai and Oba) uses a static permittivity of 10.3 to 11.7 by axis. Of two sites it is on the one that is lowest at a charge of +1, by 0.22 eV in PBEsol. Its other charges were started only there, and on another site its levels may differ.", "Aligned by the mean electrostatic potential, HSE06's valence-band top lies 0.41 eV below r²SCAN's, and its conduction-band bottom 0.22 eV above r²SCAN's, whose gap is 2.58 eV with the supercell's settings. The 4f electrons of Dy are held in the core, so any band edge, level or trapping that they would bring is left out. Unless it is said below, a deep level stays put while those edges move, so its depth changes by that edge's shift.", "Where Hf has a partly filled d or f shell, its levels are less sure, since r²SCAN misplaces such a shell.", "The remaining notes are on the crystal's structure and ground state.", "Dy is calculated as trivalent, with its 4f electrons held in the core, so their moment and levels are left out. Its PAW file is pslibrary's, regenerated with an added f projector that was set by agreement with VASP.", "The gap in r²SCAN is usually too narrow, but the 4f levels that are left out, above all Pr's and Tb's, can really lie inside a wide gap, and make the real one narrower still."], "caution": "Some of these results are doubtful; see the notes after them.", "structure": {"origin_choice": 2, "cell": {"a": 10.723, "c": 19.05}, "sites": [["Dy", "8a", 0, 0.25, 0.375], ["Dy", "8b", 0, 0.25, 0.125], ["P", "16e", 0.0376, 0, 0.25], ["S", "32g", 0.0661, 0.0042, 0.8394], ["S", "32g", 0.0878, 0.1134, 0.0033]], "relaxed_in": "r²SCAN", "starting_structure": "a measured one from the Crystallography Open Database"}, "values": {"host_band_gap_eV": 3.21, "stable_charges": [1, -1], "further_charges_may_be_stable": true, "transition_levels": [{"charges": "+1/-1", "above_valence_band_eV": 2.37, "below_conduction_band_eV": 0.84}], "formation_energy_with_fermi_level_at_valence_band_top_eV": {"+1": -0.47, "-1": 4.27}, "formation_energy_with_fermi_level_in_mid_gap_eV": 1.13, "growth_for_these_energies": {"favours_the_defect": "most", "chemical_potentials_from_elements_at_0_K_eV": {"Hf": -4.52, "Dy": -5.55}, "in_equilibrium_with": ["solid HfS₂ from the Materials Project", "solid HfP₂S₆ from the Materials Project"]}}, "ground_state": {"method": "r²SCAN", "program": "our DFT code", "energy_above_hull_meV_per_atom": 0, "magnetic_order_without_4f_moments": "none"}, "notes_on_the_results": {"notes": ["The level (+1/−1) is where those two charges cross, but the charge 0 may be stable between them, since the search for a trapped electron found only one that has at most a quarter of its orbital on any one atom, and whose depth this method can't give. Such a carrier can still be a small polaron that one atom shares with its neighbours. By r²SCAN or r²SCAN+rVV10, with the self-interaction taken out, most that we examined had over two thirds of their orbital on seven atoms. The charge of −1 may not be stable at all, since the state at a charge of 0 may lie lower.", "At a charge of +1, it has 8 S at 2.63 to 2.87 Å, where Dy had 8 S at 2.81 to 3.00 Å. At a charge of −1, it has 7 S at 2.36 to 2.88 Å, where Dy had 8 S at 2.81 to 3.00 Å (of which 1 S is now 4.03 Å away), and lies 0.4 Å off the site.", "These further numbers aren't settled. A state at a charge of 0 isn't counted, since a carrier might trap itself more deeply. If it is counted, then by r²SCAN's own states, at +1, 0 and −1, the metastable (+1/0) lies 0.74 eV below the conduction-band bottom. At a charge of 0 the search for a trapped electron found one that is bound by 0.81 eV, but only 22% of it lies on its leading atom. The distortion that traps the electron costs 1.03 eV, so that its light would peak at 1.37 eV.", "With the Fermi level less than 0.47 eV above the valence-band top its energy is below zero, so it would form until it had pushed the Fermi level back.", "Only the nearest neighbours are listed, so longer bonds may be left out. HSE06 often makes so wide a gap too narrow, by a few tenths of an eV or, in the widest, by over 2 eV, so levels may lie further from one edge or both than is given, and one just inside the true gap may be missed. The edges' error also passes into the formation energies of charged states, and of those with a shallow or localised carrier."], "on_the_method": {"known_error": "Twenty donors' levels were 0.15 eV from measured ones on average, but the seven deeper than 0.1 eV were 0.4 off and the worst 1.4; formation energies were 0.5 eV off for Schottky and Frenkel pairs, nearly all in halides, and a like calculation of neutral oxygen vacancies was 0.8 eV off."}}, "run_times": {"this_property": ["Our DFT code, r²SCAN single point (48 atoms, 16 k-points): 21 s on 4 vCPUs (Intel Xeon).", "Our DFT code, HSE06 single point with band energies (48 atoms, 2×2×2 k-mesh, bands at 2 k-points): 3.8 min on 32 vCPUs (AMD EPYC).", "Our DFT code, r²SCAN single point with band energies (48 atoms, 16 k-points, bands at 4 k-points): 16 s on 16 vCPUs (AMD EPYC).", "Our DFT code, r²SCAN DFPT Γ-point phonons, permittivity and Born charges with their ground state (48 atoms, 16 k-points, 16-point k-mesh for the field's response in a reduced basis): 17 min on 32 vCPUs (AMD EPYC).", "pydefect, finite-size charge corrections, 15 runs: 2 to 4 s each on 4 vCPUs, summing to 37 s.", "Its runs, timed or not, include those on the perfect crystal, and any on an element, but not those behind its hull of competing phases."]}}